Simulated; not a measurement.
{"formula": "MnRhPdSn", "space_group": "I-4m2", "property": "a calculation that gave no result", "of": {"calculation": "magnetocrystalline anisotropy", "settings": {"functional": "r2SCAN", "self-consistent": false}}, "method": {"name": "magnetocrystalline anisotropy, for the crystal as relaxed in r²SCAN", "program": "dft"}, "notes": ["The remaining notes are on the crystal's structure and ground state.", "r²SCAN can give a metal moments that are too large, or that the real one lacks, and can choose the wrong order."], "caution": "The crystal's structure or ground state is in some doubt; see the notes after the results.", "structure": {"cell": {"a": 4.598, "c": 5.972}, "sites": [["Mn", "2a", 0, 0, 0], ["Rh", "2c", 0, 0.5, 0.25], ["Pd", "2d", 0, 0.5, 0.75], ["Sn", "2b", 0, 0, 0.5]], "relaxed_in": "r²SCAN", "starting_structure": "a calculated one from the Alexandria database"}, "ground_state": {"method": "r²SCAN", "program": "dft", "energy_above_hull_meV_per_atom": 43, "magnetic_order": "antiferromagnetic", "kind_of_order_is_decided_in_this_method": false}, "notes_on_the_results": {"notes": ["The anisotropy is not settled, since spin–orbit coupling cants the spins or mixes the levels too strongly for second variation to hold. Second variation gives K = 0.269 MJ/m³, which isn't given as a value. Spin–orbit coupling is added to the collinear state by second variation. In r²SCAN the spin moments within atomic spheres are Mn ±4.12 μB. The finest k-mesh has 1,728 points, with 142 empty bands and a smearing of 0.1 eV.", "The remaining notes are on the crystal's structure and ground state.", "The crystal's relaxation began in space group F-43m with 4 atoms in the primitive cell, and didn't keep that symmetry.", "The magnetic order is undecided, since the lowest states are too close to rank with confidence.", "Against the structure on which the magnetic orders were first compared, the lowest one's relaxation strains the crystal by up to 5.7%."]}, "run_times": {"this_calculation": ["r²SCAN single point with force-theorem magnetic anisotropy, 2 runs (16 atoms, 6×6×6 k-mesh, spin-polarised): 95 s and 7.3 min (12×12×12 k-mesh for the non-self-consistent bands) on 16 vCPUs.", "pymatgen, Ewald sums of magnetic dipoles: 1 s on 4 vCPUs (AMD EPYC).", "Together these used 2.4 vCPU-hours."]}}